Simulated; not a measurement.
{"formula": "Sc6As3P2Se", "space_group": "C2/m", "property": "relaxed structure and formation energy", "method": {"name": "r²SCAN", "program": "dft", "known_error": "On compounds other than oxides and halides in our tests, it missed measured formation enthalpies by 0.06 eV per atom and volumes by 1.6% on average. Its competing phases and elements may have used any of our builds. Put on one zero, their energies agreed within 0.13 meV per atom in nine of ten, but about one magnetic run in fifty ended in another state."}, "notes": ["A learned potential took the relaxation's first steps, and DFT finished it. No distortion of lower symmetry was looked for, except any that an order of spins or orbitals brings, so the crystal may be unstable against one.", "The hull is built from a list of measured and predicted phases of these elements, in the same method. Most of those were relaxed by a learned potential and then loosely by DFT, which in a few left the potential's cell as it was.", "In our tests the cohesive energies of 22 transition metals missed by 0.4 eV per atom on average, and a compound carries its elements' errors in proportion.", "The states at the Fermi level are averaged over about 0.1 eV.", "A label such as Sc1 counts that element's sites, in the structure's order.", "The formation energy is relative to hcp Sc (ferromagnetic in r²SCAN, unlike the real metal; the moments lower that metal by about 40 meV per Sc atom), black As (not its usual form), black P (measured enthalpies usually start from red P or else from white P, which lies higher) and trigonal Se.", "Our list of phases has no other structure of this formula, so none was compared."], "values": {"formation_energy_eV_per_atom": -1.703, "energy_above_hull_meV_per_atom": 8, "cohesive_energy_eV_per_atom": 5.21, "band_gap_eV": 0.0, "states_at_fermi_level_per_eV_per_atom": 0.18, "unenhanced_sommerfeld_coefficient_mJ_per_K2_per_mol_of_atoms": 0.42, "density_g_per_cm3": 4.42, "volume_Å3_per_atom": 19.9, "magnetic_order": "none", "dimensions_of_bonding": 3, "is_polar": false, "nearest_neighbours_Å": {"Sc–P": 2.66, "Sc–As": 2.67, "Sc–Se": 2.76}, "neighbours": {"Sc1": "3 P (1 at 2.67 and 2 at 2.68 Å) and 3 As at 2.75 Å [ScP₃As₃ octahedron]", "Sc2": "2 P at 2.67 Å, 3 As (1 at 2.68 and 2 at 2.74 Å) and 1 Se at 2.77 Å [ScP₂As₃Se octahedron]", "Sc3": "1 P at 2.66 Å, 3 As (2 at 2.67 and 1 at 2.72 Å) and 2 Se at 2.76 Å [ScPAs₃Se₂ octahedron]", "As1": "6 Sc (4 at 2.67 and 2 at 2.75 Å)", "As2": "6 Sc at 2.68 to 2.75 Å", "P": "6 Sc (1 at 2.66, 3 at 2.67 and 2 at 2.68 Å)", "Se": "6 Sc (4 at 2.76 and 2 at 2.77 Å)"}, "shortest_distances_of_other_pairs_Å": {"Sc–Sc": 3.71}, "lowest_mixture_of_other_formulas": [{"formula": "Sc6As5Se", "space_group": "C2/m", "share_of_atoms": 0.6, "formation_energy_eV_per_atom": -1.673, "structure_is_from": "Alexandria"}, {"formula": "Sc6P5Se", "space_group": "C2/m", "share_of_atoms": 0.4, "formation_energy_eV_per_atom": -1.769, "structure_is_from": "Alexandria"}], "energy_above_that_mixture_meV_per_atom": 8}, "structure": {"cell": {"a": 16.694, "b": 3.83, "c": 7.671, "beta": 103.24}, "sites": [["Sc", "4i", 0.1691, 0, 0.0791], ["Sc", "4i", 0.1704, 0, 0.5914], ["Sc", "4i", 0.4972, 0, 0.2404], ["As", "2a", 0, 0, 0], ["As", "4i", 0.3354, 0, 0.6666], ["P", "4i", 0.3334, 0, 0.1672], ["Se", "2c", 0, 0, 0.5]], "relaxed_in": "r²SCAN", "before_relaxation": {"source": "a calculated one from the Alexandria database", "space_group": "C2/m", "cell": {"a": 16.697, "b": 3.832, "c": 7.686, "beta": 103.2}, "sites": [["Sc", "4i", 0.1693, 0, 0.0783], ["Sc", "4i", 0.1703, 0, 0.5924], ["Sc", "4i", 0.4967, 0, 0.2409], ["As", "2a", 0, 0, 0], ["As", "4i", 0.3356, 0, 0.6667], ["P", "4i", 0.3331, 0, 0.1669], ["Se", "2c", 0, 0, 0.5]]}}, "notes_on_the_results": {"notes": ["Through its 3 As and 3 P, Sc1 shares edges with 12 Sc, and corners with 6 Sc (Sc–P/As–Sc 176 to 180°). Through its 3 As, 2 P and 1 Se, Sc2 shares edges with 12 Sc, and corners with 6 Sc (Sc–P/As/Se–Sc 176 to 180°). Through its 3 As, 1 P and 2 Se, Sc3 shares edges with 12 Sc, and corners with 6 Sc (Sc–P/As/Se–Sc 177 to 180°).", "No lower state came from starting with parallel spins."]}, "run_times": {"relaxation_and_ground_state": ["The learned potential PET-MAD, first guess at the structure, which DFT may not use (12 atoms): 13 s on 4 vCPUs (AMD EPYC).", "r²SCAN single point, 2 runs (12 atoms): 17 s (162 k-points, light settings) and 19 s (36 k-points, spin-polarised) on 4 vCPUs (AMD EPYC).", "r²SCAN single point, 3 runs (12 atoms): from 10 s to 10 s (both of those: 162 k-points, spin-polarised, light settings) on 16 vCPUs (AMD EPYC), summing to 30 s.", "r²SCAN relaxation (12 atoms, 160 k-points, 5 steps): 14 s on 16 vCPUs (AMD EPYC).", "r²SCAN single point with band energies (12 atoms, 200 k-points, bands at 282 k-points): 15 s on 16 vCPUs (AMD EPYC).", "Together these used 19 vCPU-minutes."]}}